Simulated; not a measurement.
{"formula": "HgSnCl4", "space_group": "C2/c", "property": "Mössbauer parameters", "of": {"nucleus": "119Sn"}, "method": {"name": "r²SCAN+rVV10", "program": "dft", "known_error": "In our tests its isomer shifts missed 27 measured ones by 0.12 mm/s on average, and its splittings were typically a quarter off, and too large for tin(II)."}, "notes": ["The parameters are for atoms at rest. Velocities are for the γ ray of 23.87 keV. The splitting has the sign of eQVzz, for the excited level's tabulated quadrupole moment Q of −132 mb (Stone, IAEA, INDC(NDS)-0833, 2021).", "The isomer shift is against CaSnO₃ or SnO₂, from the density at the nucleus by a straight line that is fitted to the measured shifts of 27 sites. How well it ranks similar crystals hasn't been tested.", "Spin–orbit coupling is left out, which can move the gradients at and beside Hg and Sn. In our tests it moved some heavy elements' by next to nothing, and Bi's in Bi₂Se₃ by over half.", "The remaining notes are on the crystal's structure and ground state.", "The gap of a halide in r²SCAN+rVV10 is typically 25 to 35% too narrow, by our tests."], "structure": {"cell": {"a": 9.922, "b": 14.599, "c": 6.812, "beta": 136.77}, "sites": [["Hg", "4e", 0, 0.1892, 0.25], ["Sn", "4e", 0, 0.5825, 0.25], ["Cl", "8f", 0.1879, 0.205, 0.1638], ["Cl", "8f", 0.2231, 0.4569, 0.3248]], "relaxed_in": "r²SCAN+rVV10", "starting_structure": "a calculated one from the Alexandria database"}, "values": {"sites": {"Sn": {"isomer_shift_mm_per_s": 4.0, "quadrupole_splitting_mm_per_s": 0.72, "Vzz_1e21_V_per_m2": -8.57, "asymmetry": 0.33, "Vzz_axis": "along b"}}}, "ground_state": {"method": "r²SCAN+rVV10", "program": "dft", "energy_above_hull_meV_per_atom": 29, "magnetic_order": "none"}, "notes_on_the_results": {"notes": ["By Löwdin's projections, Sn's valence shell holds 1.91 s and 1.35 p electrons, of which the p orbital along the axis of Vzz holds 0.52 electrons, and the two across it 0.42 each on average. These counts move charge from anions to cations, so they compare only between sites with like neighbours, and to about 0.03 electron. In our tests an imbalance of under 0.2 electron followed the gradient poorly. In a few test crystals an s electron was worth about +3.6 mm/s of shift, and a p electron −0.4."]}, "run_times": {"this_property": ["r²SCAN+rVV10 single point with electric field gradients (12 atoms, 128 k-points): 16 s on 16 vCPUs (Intel Xeon).", "r²SCAN+rVV10 single point (12 atoms, 128 k-points): 14 s on 16 vCPUs (Intel Xeon).", "Together these used 8.0 vCPU-minutes."]}}